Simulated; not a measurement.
{"material": "CaAg on BP(001)", "family": "metallic compounds on III–V and II–VI semiconductors", "design": {"semiconductor": "BP", "face": "(001)", "contact": "CaAg"}, "name": "CaAg on BP(001)", "semiconductor": "BP", "semiconductor_face": "(001)", "contact": "CaAg", "contact_structure": "relaxed from COD 1509163", "contact_space_group": "Cmcm", "spin": "none, so any magnetic order is left out", "terminating_element": null, "segregated_element": null, "method": "Periodic cells of alternating semiconductor and contact, each with two interfaces and its own orientation of the contact, which takes the strain. The learned potential PET-MAD chose each cell's endings and arrangement. Our DFT code then relaxed all but the semiconductor's middle in r²SCAN (PAW, 480 eV). A barrier joins r²SCAN's Fermi level to the bulk's HSE06 band edges through the electrostatic potential in that middle, with spin–orbit coupling in the valence edge. It and the interface energy are means of the cell's two interfaces. The interface energy is against the bulk semiconductor and the strained contact, whose strain energy is the learned potential's, at the chemical potentials given, which are in the middle of any range that is left free, and against the pure element for any added atoms. That with no reservoir has each cell at the potentials that favour it least, of those that the two crystals allow. A relaxation has settled once its forces are under 0.12 eV/Å and the next step promises under 0.03 eV, or once they are under 0.35 eV/Å and two steps have gained under 0.03 eV.", "check_against_measurements": {"summary": "This method failed its comparison with measurements on such contacts. Against 47 published barriers of cleanly laid contacts on III–V crystals, nearly all pure metals and two on an antimony-covered face, it was 0.30 eV off (root mean square), and 0.19 eV too low on average. The difference between two contacts on one crystal was 0.22 eV off, which is worse than the 0.17 eV of predicting none, though the difference between two semiconductors under one metal did beat that. These compounds, the ordered alloys and interface energies are unchecked. So these values are this method's, and aren't known to be a real contact's.", "properties": {}}, "notes": ["every interface is clean and at 0 K; the search lets the outer 3 to 4 Å of each crystal mix, which for a reactive metal can take up most or all of the contact, as that may be only 11 Å thick", "the search is short and can miss the lowest arrangement, and the barriers have no image lowering or band bending", "the k-mesh is shifted to leave out the zone's centre, so states at a band's very edge aren't sampled; a negative barrier means that the Fermi level lies in the band, and its size is rough", "VASP supplied the band edges' small steps from the k-mesh to the true extrema, and the spin–orbit shift"], "caution": "Some of these results are doubtful; see the notes after them.", "electron_barrier_eV": 0.58, "hole_barrier_eV": 1.36, "hse06_band_gap_eV": 1.95, "interface_energy_J_per_m2": -0.15, "interface_energy_with_no_reservoir_J_per_m2": 0.49, "values_are": "means over the cells", "cells_without_a_result": 0, "barrier_standard_error_eV": 0.14, "barrier_standard_error_is": "from the 0.14 eV by which such a contact's cells usually scatter", "chemical_potentials_against_the_elements_eV": {"B": -0.48, "P": -0.48, "Ca": -0.31, "Ag": -0.31}, "cells": [{"contact_face": "(110)", "contact_strains_percent": [6.6, 4.1], "area_angstrom2": 61.6, "formula": "Ag12B54Ca17P61", "electron_barrier_eV": 0.58, "hole_barrier_eV": 1.36, "interface_energy_J_per_m2": -0.15, "rough_electron_barriers_at_the_semiconductors_upper_and_lower_faces_from_the_field_in_its_middle_eV": [0.51, 0.66], "k_mesh": [4, 4, 1], "largest_force_eV_per_angstrom": 0.052, "relaxation_settled": true, "thickest_mixed_layer_angstrom": 1.6, "contact_atoms": 29, "contact_atoms_over_3.6_angstrom_from_the_semiconductors": 17, "structure_from_the_learned_potential": {"lattice_angstrom": [[6.409, 0.0, 0.0], [0.0, 9.614, 0.0], [2.159, 1.384, 35.783]], "species": ["Ag", "Ag", "Ag", "Ag", "Ca", "Ca", "Ca", "Ca", "Ca", "P", "P", "P", "P", "P", "P", "B", "B", "B", "B", "B", "B", "P", "P", "P", "P", "P", "P", "B", "B", "B", "B", "B", "B", "P", "P", "P", "P", "P", "P", "B", "B", "B", "B", "B", "B", "P", "P", "P", "P", "P", "P", "B", "B", "B", "B", "B", "B", "P", "P", "P", "P", "P", "P", "B", "B", "B", "B", "B", "B", "P", "P", "P", "P", "P", "P", "B", "B", "B", "B", "B", "B", "P", "P", "P", "P", "P", "P", "B", "B", "B", "B", "B", "B", "P", "P", "P", "P", "P", "P", "B", "B", "B", "B", "B", "B", "P", "P", "P", "P", "P", "P", "B", "B", "B", "B", "B", "B", "P", "P", "P", "P", "P", "P", "Ca", "Ca", "Ca", "Ca", "P", "Ag", "Ag", "Ag", "Ag", "Ca", "Ca", "Ca", "Ca", "Ag", "Ag", "Ag", "Ag", "Ca", "Ca", "Ca", "Ca"], "cartesian_positions_angstrom": [[1.638, 3.714, -14.646], [1.82, 8.505, -14.227], [-0.002, 6.152, -14.298], [0.159, 1.345, -13.772], [3.194, 5.597, -12.871], [3.166, 1.809, -12.618], [0.014, 4.26, -11.883], [0.008, 8.264, -11.753], [3.203, 8.317, -11.348], [1.609, 6.26, -10.378], [4.804, 6.265, -10.384], [4.763, 2.782, -10.17], [1.648, 2.778, -10.16], [4.81, 0.527, -10.142], [1.603, 0.526, -10.13], [0.001, 6.376, -9.208], [3.207, 6.366, -9.188], [6.409, 3.109, -9.055], [0.0, 0.122, -9.028], [3.209, 0.121, -8.999], [3.208, 3.106, -9.001], [6.409, 8.012, -8.047], [3.207, 8.009, -8.027], [0.001, 4.787, -8.012], [3.209, 4.79, -7.997], [6.408, 1.62, -7.8], [3.208, 1.613, -7.776], [1.597, 8.016, -6.872], [4.814, 8.016, -6.87], [4.812, 4.799, -6.847], [1.602, 4.8, -6.85], [1.599, 1.608, -6.705], [4.812, 1.608, -6.703], [1.602, 3.233, -5.644], [1.6, 6.411, -5.714], [1.599, -0.029, -5.657], [4.809, 3.232, -5.642], [4.812, 6.411, -5.713], [4.812, -0.029, -5.655], [3.205, -0.016, -4.528], [3.205, 3.219, -4.518], [3.206, 6.412, -4.56], [6.41, -0.016, -4.524], [6.41, 3.219, -4.518], [6.41, 6.412, -4.556], [3.205, 1.602, -3.399], [3.205, 4.807, -3.399], [3.205, 8.012, -3.399], [6.409, 1.602, -3.399], [6.409, 4.807, -3.399], [6.409, 8.012, -3.399], [4.807, 8.012, -2.266], [4.807, 1.602, -2.266], [4.807, 4.807, -2.266], [1.602, 8.012, -2.266], [1.602, 1.602, -2.266], [1.602, 4.807, -2.266], [4.807, 9.614, -1.133], [4.807, 3.205, -1.133], [4.807, 6.409, -1.133], [1.602, 9.614, -1.133], [1.602, 3.205, -1.133], [1.602, 6.409, -1.133], [0.0, 6.409, 0.0], [0.0, 0.0, 0.0], [0.0, 3.205, 0.0], [3.205, 6.409, 0.0], [3.205, 0.0, 0.0], [3.205, 3.205, 0.0], [0.0, 8.012, 1.133], [0.0, 1.602, 1.133], [0.0, 4.807, 1.133], [3.205, 8.012, 1.133], [3.205, 1.602, 1.133], [3.205, 4.807, 1.133], [1.602, 4.807, 2.266], [1.602, 8.012, 2.266], [1.602, 1.602, 2.266], [4.807, 4.807, 2.266], [4.807, 8.012, 2.266], [4.807, 1.602, 2.266], [1.602, 6.409, 3.399], [1.602, 0.0, 3.399], [1.602, 3.205, 3.399], [4.807, 6.409, 3.399], [4.807, 0.0, 3.399], [4.807, 3.205, 3.399], [3.189, 3.205, 4.534], [3.19, 6.408, 4.534], [3.19, 0.002, 4.536], [0.015, 3.207, 4.533], [0.015, 6.405, 4.532], [0.014, -0.0, 4.535], [3.179, 4.805, 5.673], [3.181, 8.007, 5.667], [3.18, 1.608, 5.671], [0.022, 4.806, 5.674], [0.022, 8.003, 5.664], [0.022, 1.608, 5.667], [4.808, 8.003, 6.734], [4.807, 1.613, 6.738], [4.804, 4.803, 6.746], [1.6, 8.008, 6.866], [1.599, 1.607, 6.872], [1.6, 4.803, 6.88], [4.81, 9.613, 7.808], [4.802, 6.401, 7.844], [4.807, 3.212, 7.856], [1.601, 9.61, 8.035], [1.595, 6.408, 8.054], [1.598, 3.206, 8.065], [3.312, 9.613, 9.028], [6.302, 0.012, 9.042], [3.3, 6.401, 9.093], [6.298, 6.403, 9.095], [3.304, 3.202, 9.099], [6.304, 3.205, 9.109], [3.643, 1.556, 10.173], [5.941, 8.044, 10.18], [3.648, 8.039, 10.19], [5.97, 1.575, 10.212], [3.614, 4.808, 10.26], [5.986, 4.808, 10.266], [1.543, 6.794, 11.77], [1.769, 2.787, 12.03], [4.863, 0.0, 12.542], [4.764, 5.008, 13.063], [4.102, 2.38, 13.692], [1.397, 0.218, 14.057], [1.446, 5.06, 14.321], [6.224, 7.45, 14.554], [6.304, 2.691, 14.72], [2.826, 7.51, 15.683], [2.682, 2.683, 15.94], [5.922, 0.231, 16.609], [5.964, 5.153, 16.784], [2.578, 0.244, 17.892], [2.718, 5.165, 17.921], [1.062, 7.524, 18.481], [0.796, 2.604, 18.287], [4.258, 7.607, 19.291], [4.031, 2.585, 19.388], [0.697, 0.437, 20.524], [0.743, 4.94, 20.31]]}, "structure_relaxed_in_r2scan": {"lattice_angstrom": [[6.409, 0.0, 0.0], [0.0, 9.614, 0.0], [2.095, 1.388, 35.833]], "species": ["Ag", "Ag", "Ag", "Ag", "Ca", "Ca", "Ca", "Ca", "Ca", "P", "P", "P", "P", "P", "P", "B", "B", "B", "B", "B", "B", "P", "P", "P", "P", "P", "P", "B", "B", "B", "B", "B", "B", "P", "P", "P", "P", "P", "P", "B", "B", "B", "B", "B", "B", "P", "P", "P", "P", "P", "P", "B", "B", "B", "B", "B", "B", "P", "P", "P", "P", "P", "P", "B", "B", "B", "B", "B", "B", "P", "P", "P", "P", "P", "P", "B", "B", "B", "B", "B", "B", "P", "P", "P", "P", "P", "P", "B", "B", "B", "B", "B", "B", "P", "P", "P", "P", "P", "P", "B", "B", "B", "B", "B", "B", "P", "P", "P", "P", "P", "P", "B", "B", "B", "B", "B", "B", "P", "P", "P", "P", "P", "P", "Ca", "Ca", "Ca", "Ca", "P", "Ag", "Ag", "Ag", "Ag", "Ca", "Ca", "Ca", "Ca", "Ag", "Ag", "Ag", "Ag", "Ca", "Ca", "Ca", "Ca"], "cartesian_positions_angstrom": [[1.692, 3.704, -14.761], [1.9, 8.488, -14.228], [-0.031, 6.131, -14.409], [0.2, 1.349, -13.779], [3.231, 5.643, -13.028], [3.188, 1.798, -12.688], [0.024, 4.253, -11.961], [-0.011, 8.263, -11.844], [3.183, 8.297, -11.367], [1.595, 6.264, -10.372], [4.807, 6.267, -10.376], [4.768, 2.798, -10.173], [1.641, 2.793, -10.164], [4.802, 0.508, -10.136], [1.598, 0.507, -10.125], [-0.004, 6.386, -9.2], [3.202, 6.365, -9.194], [6.407, 3.114, -9.061], [-0.006, 0.118, -9.033], [3.203, 0.115, -9.003], [3.206, 3.11, -9.018], [6.407, 8.016, -8.037], [3.203, 8.006, -8.022], [-0.002, 4.792, -8.011], [3.204, 4.79, -8.0], [6.406, 1.621, -7.812], [3.205, 1.614, -7.789], [1.597, 8.018, -6.865], [4.809, 8.018, -6.865], [4.808, 4.795, -6.848], [1.599, 4.796, -6.848], [1.597, 1.608, -6.711], [4.81, 1.608, -6.709], [1.599, 3.23, -5.646], [1.599, 6.41, -5.714], [1.599, -0.026, -5.658], [4.808, 3.23, -5.645], [4.809, 6.41, -5.714], [4.808, -0.026, -5.658], [3.204, -0.014, -4.528], [3.204, 3.218, -4.52], [3.204, 6.411, -4.56], [6.409, -0.016, -4.525], [6.408, 3.218, -4.518], [6.408, 6.41, -4.557], [3.205, 1.602, -3.399], [3.205, 4.807, -3.399], [3.205, 8.012, -3.399], [6.409, 1.602, -3.399], [6.409, 4.807, -3.399], [6.409, 8.012, -3.399], [4.807, 8.012, -2.266], [4.807, 1.602, -2.266], [4.807, 4.807, -2.266], [1.602, 8.012, -2.266], [1.602, 1.602, -2.266], [1.602, 4.807, -2.266], [4.807, 9.614, -1.133], [4.807, 3.205, -1.133], [4.807, 6.409, -1.133], [1.602, 9.614, -1.133], [1.602, 3.205, -1.133], [1.602, 6.409, -1.133], [0.0, 6.409, 0.0], [0.0, 0.0, 0.0], [0.0, 3.205, 0.0], [3.205, 6.409, 0.0], [3.205, 0.0, 0.0], [3.205, 3.205, 0.0], [0.0, 8.012, 1.133], [0.0, 1.602, 1.133], [0.0, 4.807, 1.133], [3.205, 8.012, 1.133], [3.205, 1.602, 1.133], [3.205, 4.807, 1.133], [1.602, 4.807, 2.266], [1.602, 8.012, 2.266], [1.602, 1.602, 2.266], [4.807, 4.807, 2.266], [4.807, 8.012, 2.266], [4.807, 1.602, 2.266], [1.602, 6.409, 3.399], [1.602, 0.0, 3.399], [1.602, 3.205, 3.399], [4.807, 6.409, 3.399], [4.807, 0.0, 3.399], [4.807, 3.205, 3.399], [3.187, 3.206, 4.536], [3.188, 6.408, 4.536], [3.189, 0.0, 4.537], [0.016, 3.206, 4.535], [0.017, 6.406, 4.534], [0.014, 0.0, 4.536], [3.181, 4.805, 5.674], [3.182, 8.007, 5.667], [3.182, 1.608, 5.67], [0.022, 4.806, 5.673], [0.021, 8.006, 5.665], [0.02, 1.608, 5.669], [4.808, 8.004, 6.734], [4.806, 1.612, 6.742], [4.806, 4.804, 6.747], [1.599, 8.009, 6.866], [1.6, 1.607, 6.872], [1.6, 4.802, 6.881], [4.808, 9.612, 7.812], [4.804, 6.404, 7.842], [4.807, 3.212, 7.859], [1.598, 9.612, 8.026], [1.598, 6.409, 8.043], [1.599, 3.204, 8.059], [3.309, 9.614, 9.034], [6.301, 0.012, 9.049], [3.305, 6.404, 9.088], [6.299, 6.403, 9.091], [3.308, 3.202, 9.102], [6.302, 3.206, 9.112], [3.627, 1.56, 10.181], [5.961, 8.038, 10.173], [3.637, 8.036, 10.18], [5.981, 1.577, 10.213], [3.612, 4.818, 10.249], [5.99, 4.817, 10.256], [1.56, 7.01, 12.015], [1.763, 2.731, 12.14], [4.891, -0.007, 12.626], [4.754, 5.001, 13.096], [4.119, 2.387, 13.657], [1.429, 0.2, 14.181], [1.402, 5.059, 14.352], [6.18, 7.445, 14.627], [6.322, 2.663, 14.734], [2.826, 7.455, 15.77], [2.746, 2.72, 15.933], [5.924, 0.245, 16.66], [5.966, 5.123, 16.833], [2.578, 0.253, 17.83], [2.762, 5.117, 18.018], [1.081, 7.512, 18.528], [0.86, 2.613, 18.278], [4.265, 7.643, 19.307], [4.041, 2.542, 19.424], [0.732, 0.473, 20.503], [0.716, 4.9, 20.323]]}}], "notes_on_the_results": {"notes": ["in cell 1 the two interfaces together are rich in the semiconductor's anions, as the search could choose among a face's endings and add atoms; a real contact with fewer to draw on could have another barrier", "in its cell the two crystals have mixed, so the interface isn't abrupt: the barrier there is that of the mixed layer found, and not of the contact's own crystal and face, and the interface energy includes the heat of that reaction, as far as this thin cell and short search let it go", "the search could add or remove atoms at the chemical potentials given, as if from a reservoir, and the interface energy includes what that gained; had the two crystals been their only source, with pure elements left over, the same cells would give 0.49 J/m², or less if those elements reacted in turn"]}, "run_times": ["structure search with the learned potential PET-MAD (144 atoms): 915 s on 16 vCPUs (AMD EPYC).", "r²SCAN relaxation in our DFT code (144 atoms): 123 s on 16 vCPUs (AMD EPYC).", "r²SCAN single point in our DFT code (144 atoms): 302 s on 16 vCPUs (AMD EPYC)."]}